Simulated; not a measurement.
{"formula": "Ca6AgGa5", "space_group": "Cmmm", "property": "relaxed structure and formation energy", "method": {"name": "r²SCAN", "program": "dft", "known_error": "On alloys and other crystals with few anions or none in our tests, it missed measured formation enthalpies by 0.05 eV per atom and volumes by 1.5% on average. Its competing phases and elements may have used any of our builds. Put on one zero, their energies agreed within 0.13 meV per atom in nine of ten, but about one magnetic run in fifty ended in another state."}, "notes": ["A learned potential took the relaxation's first steps, and DFT finished it. No distortion of lower symmetry was looked for, except any that an order of spins or orbitals brings, so the crystal may be unstable against one.", "The hull is built from a list of measured and predicted phases of these elements, in the same method. Most of those were relaxed by a learned potential and then loosely by DFT, which in a few left the potential's cell as it was.", "In our tests the cohesive energies of 22 transition metals missed by 0.4 eV per atom on average, and a compound carries its elements' errors in proportion.", "The states at the Fermi level are averaged over about 0.1 eV.", "A label such as Ca1 counts that element's sites, in the structure's order.", "The formation energy is relative to fcc Ca, fcc Ag and α-Ga.", "Our list of phases has no other structure of this formula, so none was compared."], "values": {"formation_energy_eV_per_atom": -0.447, "energy_above_hull_meV_per_atom": 50, "cohesive_energy_eV_per_atom": 2.91, "band_gap_eV": 0.0, "states_at_fermi_level_per_eV_per_atom": 0.53, "unenhanced_sommerfeld_coefficient_mJ_per_K2_per_mol_of_atoms": 1.24, "density_g_per_cm3": 3.95, "volume_Å3_per_atom": 24.42, "magnetic_order": "none", "dimensions_of_bonding": 3, "is_polar": false, "nearest_neighbours_Å": {"Ca–Ga": 3.15, "Ca–Ag": 3.17}, "neighbours": {"Ca1": "6 Ga (2 at 3.16, 2 at 3.17 and 2 at 3.21 Å), 2 Ag at 3.17 Å and 6 Ca (1 at 3.64, 4 at 3.65 and 1 at 3.68 Å)", "Ca2": "7 Ga (2 at 3.15, 3 at 3.16 and 2 at 3.17 Å), 1 Ag at 3.17 Å and 6 Ca at 3.64 to 3.69 Å", "Ag": "8 Ca at 3.17 Å [cube]", "Ga1": "8 Ca at 3.16 Å [cube]", "Ga2": "8 Ca (2 at 3.15, 4 at 3.17 and 2 at 3.21 Å)", "Ga3": "8 Ca (2 at 3.15, 4 at 3.16 and 2 at 3.17 Å)"}, "shortest_distances_of_other_pairs_Å": {"Ga–Ga": 3.6, "Ag–Ga": 3.66}, "lowest_mixture_of_other_formulas": [{"formula": "Ca8Ga7", "space_group": "P2_13", "share_of_atoms": 0.781, "formation_energy_eV_per_atom": -0.519, "structure_is_by_analogy": true}, {"formula": "CaAgGa", "space_group": "Imm2", "share_of_atoms": 0.156, "formation_energy_eV_per_atom": -0.464, "structure_is_by_analogy": true}, {"formula": "CaAg", "space_group": "Cmcm", "share_of_atoms": 0.062, "formation_energy_eV_per_atom": -0.306, "structure_is_from": "the Materials Project"}], "energy_above_that_mixture_meV_per_atom": 50}, "structure": {"cell": {"a": 5.159, "b": 15.504, "c": 7.326}, "sites": [["Ca", "4k", 0, 0, 0.2514], ["Ca", "8n", 0, 0.3337, 0.2516], ["Ag", "2b", 0.5, 0, 0], ["Ga", "2c", 0.5, 0, 0.5], ["Ga", "4i", 0, 0.1692, 0], ["Ga", "4j", 0, 0.1675, 0.5]], "relaxed_in": "r²SCAN", "before_relaxation": {"source": "a calculated one from the Alexandria database", "space_group": "Cmmm", "cell": {"a": 5.173, "b": 15.577, "c": 7.421}, "sites": [["Ca", "4k", 0, 0, 0.252], ["Ca", "8n", 0, 0.3338, 0.2526], ["Ag", "2b", 0.5, 0, 0], ["Ga", "2c", 0.5, 0, 0.5], ["Ga", "4i", 0, 0.1709, 0], ["Ga", "4j", 0, 0.1673, 0.5]]}}, "notes_on_the_results": {"notes": ["No moments survive from a start with parallel spins."]}, "run_times": {"relaxation_and_ground_state": ["The learned potential PET-MAD, first guess at the structure, which DFT may not use (12 atoms): 14 s on 4 vCPUs (AMD EPYC).", "r²SCAN single point, 2 runs (12 atoms): 11 s (144 k-points, light settings) and 21 s (45 k-points, spin-polarised) on 4 vCPUs (AMD EPYC).", "r²SCAN single point, 2 runs (12 atoms): 10 s (144 k-points, spin-polarised, light settings) and 12 s (320 k-points) on 16 vCPUs (AMD EPYC).", "r²SCAN relaxation (12 atoms, 144 k-points, 4 steps): 11 s on 16 vCPUs (AMD EPYC).", "r²SCAN single point with band energies (12 atoms, 160 k-points, bands at 152 k-points): 20 s on 16 vCPUs (AMD EPYC).", "Together these used 17 vCPU-minutes."]}}